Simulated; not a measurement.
{"material": "amorphous Be₀.₈Ti₀.₂O₁.₂ on 4H-SiC", "family": "amorphous insulators on GaN and silicon carbide", "design": {"channel": "4H-SiC", "host": "Be", "guest": "Ti", "share": 0.2, "nitrogen": 0}, "what": "one periodic stack of amorphous Be₀.₈Ti₀.₂O₁.₂ and 4H-SiC(0001), with two interfaces", "formula": "Be44Ti11C120H24O78Si120", "method": "Quenched from the melt with the learned potential PET-MAD, and partly relaxed in r²SCAN with the channel's inner planes held. The barriers use this stack's line-up, HSE06 edges for the channel, and dielectric-dependent PBE0 edges for the vibrating glass. The channel is two mirrored halves, whose backs are capped with hydrogen and face each other across a gap.", "check_against_measurements": {"summary": "Barriers for holes were compared with 18 photoemission values from three groups, mostly of simple oxides on GaN. A change of insulator within one group's values was 0.63 eV off, against 1.03 eV for predicting no change, but among the metal oxides alone it was hardly better than predicting no change. Barriers for electrons failed the same check (1.6 eV off, no better than no change), and oxynitrides, the interface's own dipole and the other properties are unchecked.", "properties": {"barrier for holes": {"bar": "missed, with an error in a change of 0.63 eV, where 0.5 was allowed and predicting no change gives 1.03", "least_change_taken_as_resolved": "0.65 eV"}}, "failed": {"barrier for electrons": "an error in a change of 1.63 eV, against a bar of 0.50 and 1.60 for predicting no change"}}, "known_limit": "Against 12 measured cases on GaN and SiC, ten of this method's conduction edges were within about 0.8 eV, as often high as low. MgO's was about 3 eV too low, and that of an oxide of Al and Ti 1.5 eV too high. So a change in the barrier for electrons between insulators was no better than predicting none.", "caveats": ["By our own rule, a cell is partly crystallised if its cations' strongest Bragg peak is over half a perfect crystal's. Glassy ones have 0.15 to 0.4 of it, and some lie between.", "The hybrid's gaps of these glasses can miss those of real films by about 2 eV either way. Silica's is 9.9 eV against a measured 8.9 (Afanas'ev and Stesmans, 2000), and MgO's barriers on GaN are 2.3 eV for holes and 0.1 for electrons, against a measured 1.2 and 2.8 (Supardan and colleagues, 2019)."], "quench_ps": 14.7, "partly_crystallised": false, "strongest_bragg_peak_of_the_cations": 0.279, "barriers_ev": {"electrons": 0.378, "holes": 2.611}, "r2scan_gap_at_one_k_point_ev": 1.689, "largest_force_left_ev_angstrom": 0.064, "structure_from_learned_potential": {"lattice_angstrom": [[9.228, 5.328, 0.0], [-9.228, 5.328, 0.0], [0.0, 0.0, 43.636]], "sites_fractional": [["Si", 0.9982, 0.5065, 0.629], ["Si", 0.1632, 0.8344, 0.628], ["Si", 0.9951, 0.9959, 0.6261], ["Si", 0.1653, 0.3375, 0.6273], ["Si", 0.334, 0.6675, 0.627], ["Si", 0.3361, 0.1731, 0.6307], ["Si", 0.4952, 0.5016, 0.6269], ["Si", 0.668, 0.841, 0.6274], ["Si", 0.5011, 0.0021, 0.6296], ["Si", 0.6647, 0.342, 0.6277], ["Si", 0.8329, 0.6673, 0.6284], ["Si", 0.8411, 0.17, 0.6282], ["C", 0.1672, 0.6696, 0.614], ["C", 0.333, 0.0037, 0.6157], ["C", 0.1655, 0.1676, 0.6152], ["C", 0.3312, 0.5011, 0.6121], ["C", 0.4997, 0.8354, 0.6133], ["C", 0.4971, 0.3354, 0.6128], ["C", 0.6662, 0.6699, 0.615], ["C", 0.8333, 0.0026, 0.6118], ["C", 0.6695, 0.1717, 0.6159], ["C", 0.833, 0.5029, 0.6131], ["C", 0.9982, 0.8321, 0.6124], ["C", 0.0003, 0.34, 0.6139], ["Si", 0.1666, 0.6671, 0.5705], ["Si", 0.3334, 0.001, 0.5713], ["Si", 0.1671, 0.1669, 0.5709], ["Si", 0.3328, 0.4999, 0.5697], ["Si", 0.4999, 0.8337, 0.5703], ["Si", 0.4991, 0.3331, 0.5702], ["Si", 0.6668, 0.6673, 0.5708], ["Si", 0.8331, 0.0003, 0.5696], ["Si", 0.6673, 0.1675, 0.5713], ["Si", 0.8334, 0.5004, 0.5703], ["Si", 0.9995, 0.8326, 0.5698], ["Si", 0.9998, 0.3347, 0.5705], ["C", 0.1667, 0.5, 0.556], ["C", 0.3333, 0.8333, 0.556], ["C", 0.1667, 1.0, 0.556], ["C", 0.3333, 0.3333, 0.556], ["C", 0.5, 0.6667, 0.556], ["C", 0.5, 0.1667, 0.556], ["C", 0.6667, 0.5, 0.556], ["C", 0.8333, 0.8333, 0.556], ["C", 0.6667, 1.0, 0.556], ["C", 0.8333, 0.3333, 0.556], ["C", 0.0, 0.6667, 0.556], ["C", 0.0, 0.1667, 0.556], ["Si", 0.1667, 0.5, 0.5126], ["Si", 0.3333, 0.8333, 0.5126], ["Si", 0.1667, 1.0, 0.5126], ["Si", 0.3333, 0.3333, 0.5126], ["Si", 0.5, 0.6667, 0.5126], ["Si", 0.5, 0.1667, 0.5126], ["Si", 0.6667, 0.5, 0.5126], ["Si", 0.8333, 0.8333, 0.5126], ["Si", 0.6667, 1.0, 0.5126], ["Si", 0.8333, 0.3333, 0.5126], ["Si", 0.0, 0.6667, 0.5126], ["Si", 0.0, 0.1667, 0.5126], ["C", 0.1667, 0.6667, 0.4982], ["C", 0.3333, 0.0, 0.4982], ["C", 0.1667, 0.1667, 0.4982], ["C", 0.3333, 0.5, 0.4982], ["C", 0.5, 0.8333, 0.4982], ["C", 0.5, 0.3333, 0.4982], ["C", 0.6667, 0.6667, 0.4982], ["C", 0.8333, 0.0, 0.4982], ["C", 0.6667, 0.1667, 0.4982], ["C", 0.8333, 0.5, 0.4982], ["C", 0.0, 0.8333, 0.4982], ["C", 0.0, 0.3333, 0.4982], ["Si", 0.1667, 0.6667, 0.4549], ["Si", 0.3333, 0.0, 0.4549], ["Si", 0.1667, 0.1667, 0.4549], ["Si", 0.3333, 0.5, 0.4549], ["Si", 0.5, 0.8333, 0.4549], ["Si", 0.5, 0.3333, 0.4549], ["Si", 0.6667, 0.6667, 0.4549], ["Si", 0.8333, 0.0, 0.4549], ["Si", 0.6667, 0.1667, 0.4549], ["Si", 0.8333, 0.5, 0.4549], ["Si", 0.0, 0.8333, 0.4549], ["Si", 0.0, 0.3333, 0.4549], ["C", 1.0, 0.5, 0.4406], ["C", 0.1667, 0.8333, 0.4406], ["C", 0.0, 0.0, 0.4406], ["C", 0.1667, 0.3333, 0.4406], ["C", 0.3333, 0.6667, 0.4406], ["C", 0.3333, 0.1667, 0.4406], ["C", 0.5, 0.5, 0.4406], ["C", 0.6667, 0.8333, 0.4406], ["C", 0.5, 1.0, 0.4406], ["C", 0.6667, 0.3333, 0.4406], ["C", 0.8333, 0.6667, 0.4406], ["C", 0.8333, 0.1667, 0.4406], ["Si", 1.0, 0.5, 0.3972], ["Si", 0.1667, 0.8333, 0.3972], ["Si", 0.0, 0.0, 0.3972], ["Si", 0.1667, 0.3333, 0.3972], ["Si", 0.3333, 0.6667, 0.3972], ["Si", 0.3333, 0.1667, 0.3972], ["Si", 0.5, 0.5, 0.3972], ["Si", 0.6667, 0.8333, 0.3972], ["Si", 0.5, 1.0, 0.3972], ["Si", 0.6667, 0.3333, 0.3972], ["Si", 0.8333, 0.6667, 0.3972], ["Si", 0.8333, 0.1667, 0.3972], ["C", 0.1667, 0.6667, 0.3828], ["C", 0.3333, 0.0, 0.3828], ["C", 0.1667, 0.1667, 0.3828], ["C", 0.3333, 0.5, 0.3828], ["C", 0.5, 0.8333, 0.3828], ["C", 0.5, 0.3333, 0.3828], ["C", 0.6667, 0.6667, 0.3828], ["C", 0.8333, 0.0, 0.3828], ["C", 0.6667, 0.1667, 0.3828], ["C", 0.8333, 0.5, 0.3828], ["C", 0.0, 0.8333, 0.3828], ["C", 0.0, 0.3333, 0.3828], ["H", 0.1667, 0.6667, 0.3582], ["H", 0.3333, 0.0, 0.3582], ["H", 0.1667, 0.1667, 0.3582], ["H", 0.3333, 0.5, 0.3582], ["H", 0.5, 0.8333, 0.3582], ["H", 0.5, 0.3333, 0.3582], ["H", 0.6667, 0.6667, 0.3582], ["H", 0.8333, 0.0, 0.3582], ["H", 0.6667, 0.1667, 0.3582], ["H", 0.8333, 0.5, 0.3582], ["H", 0.0, 0.8333, 0.3582], ["H", 0.0, 0.3333, 0.3582], ["Si", 0.9958, 0.4928, 0.9981], ["Si", 0.1665, 0.835, 0.0011], ["Si", 0.9974, 0.9979, 0.9992], ["Si", 0.1672, 0.3377, 0.0001], ["Si", 0.3388, 0.6664, 0.0001], ["Si", 0.3348, 0.166, 0.0004], ["Si", 0.5001, 0.5003, 0.0001], ["Si", 0.6676, 0.8332, 0.0022], ["Si", 0.4943, 0.9946, 0.0014], ["Si", 0.6646, 0.3349, 0.9992], ["Si", 0.8424, 0.6715, 0.9976], ["Si", 0.8289, 0.1633, 0.002], ["C", 0.1658, 0.6638, 0.0123], ["C", 0.3324, 0.9996, 0.0158], ["C", 0.1663, 0.1674, 0.0126], ["C", 0.3348, 0.4996, 0.0154], ["C", 0.5011, 0.8331, 0.0156], ["C", 0.5002, 0.3338, 0.0143], ["C", 0.6704, 0.666, 0.0134], ["C", 0.8339, 0.9999, 0.0155], ["C", 0.6621, 0.1664, 0.0142], ["C", 0.8335, 0.4997, 0.0129], ["C", 0.0014, 0.8353, 0.0151], ["C", 0.998, 0.3305, 0.0147], ["Si", 0.166, 0.6655, 0.0569], ["Si", 0.333, 1.0, 0.0583], ["Si", 0.1664, 0.1667, 0.057], ["Si", 0.3337, 0.4999, 0.058], ["Si", 0.4999, 0.833, 0.0583], ["Si", 0.5002, 0.3334, 0.0577], ["Si", 0.6677, 0.6663, 0.0572], ["Si", 0.8338, 0.0001, 0.0582], ["Si", 0.6656, 0.167, 0.0577], ["Si", 0.8336, 0.5003, 0.0569], ["Si", 0.9999, 0.8335, 0.0577], ["Si", 0.9999, 0.3332, 0.0578], ["C", 0.1667, 0.5, 0.072], ["C", 0.3333, 0.8333, 0.072], ["C", 0.1667, 1.0, 0.072], ["C", 0.3333, 0.3333, 0.072], ["C", 0.5, 0.6667, 0.072], ["C", 0.5, 0.1667, 0.072], ["C", 0.6667, 0.5, 0.072], ["C", 0.8333, 0.8333, 0.072], ["C", 0.6667, 1.0, 0.072], ["C", 0.8333, 0.3333, 0.072], ["C", 0.0, 0.6667, 0.072], ["C", 0.0, 0.1667, 0.072], ["Si", 0.1667, 0.5, 0.1154], ["Si", 0.3333, 0.8333, 0.1154], ["Si", 0.1667, 1.0, 0.1154], ["Si", 0.3333, 0.3333, 0.1154], ["Si", 0.5, 0.6667, 0.1154], ["Si", 0.5, 0.1667, 0.1154], ["Si", 0.6667, 0.5, 0.1154], ["Si", 0.8333, 0.8333, 0.1154], ["Si", 0.6667, 1.0, 0.1154], ["Si", 0.8333, 0.3333, 0.1154], ["Si", 0.0, 0.6667, 0.1154], ["Si", 0.0, 0.1667, 0.1154], ["C", 0.1667, 0.6667, 0.1299], ["C", 0.3333, 0.0, 0.1299], ["C", 0.1667, 0.1667, 0.1299], ["C", 0.3333, 0.5, 0.1299], ["C", 0.5, 0.8333, 0.1299], ["C", 0.5, 0.3333, 0.1299], ["C", 0.6667, 0.6667, 0.1299], ["C", 0.8333, 0.0, 0.1299], ["C", 0.6667, 0.1667, 0.1299], ["C", 0.8333, 0.5, 0.1299], ["C", 0.0, 0.8333, 0.1299], ["C", 0.0, 0.3333, 0.1299], ["Si", 0.1667, 0.6667, 0.1731], ["Si", 0.3333, 0.0, 0.1731], ["Si", 0.1667, 0.1667, 0.1731], ["Si", 0.3333, 0.5, 0.1731], ["Si", 0.5, 0.8333, 0.1731], ["Si", 0.5, 0.3333, 0.1731], ["Si", 0.6667, 0.6667, 0.1731], ["Si", 0.8333, 0.0, 0.1731], ["Si", 0.6667, 0.1667, 0.1731], ["Si", 0.8333, 0.5, 0.1731], ["Si", 0.0, 0.8333, 0.1731], ["Si", 0.0, 0.3333, 0.1731], ["C", 1.0, 0.5, 0.1874], ["C", 0.1667, 0.8333, 0.1874], ["C", 0.0, 0.0, 0.1874], ["C", 0.1667, 0.3333, 0.1874], ["C", 0.3333, 0.6667, 0.1874], ["C", 0.3333, 0.1667, 0.1874], ["C", 0.5, 0.5, 0.1874], ["C", 0.6667, 0.8333, 0.1874], ["C", 0.5, 1.0, 0.1874], ["C", 0.6667, 0.3333, 0.1874], ["C", 0.8333, 0.6667, 0.1874], ["C", 0.8333, 0.1667, 0.1874], ["Si", 1.0, 0.5, 0.2308], ["Si", 0.1667, 0.8333, 0.2308], ["Si", 0.0, 0.0, 0.2308], ["Si", 0.1667, 0.3333, 0.2308], ["Si", 0.3333, 0.6667, 0.2308], ["Si", 0.3333, 0.1667, 0.2308], ["Si", 0.5, 0.5, 0.2308], ["Si", 0.6667, 0.8333, 0.2308], ["Si", 0.5, 1.0, 0.2308], ["Si", 0.6667, 0.3333, 0.2308], ["Si", 0.8333, 0.6667, 0.2308], ["Si", 0.8333, 0.1667, 0.2308], ["C", 0.1667, 0.6667, 0.2453], ["C", 0.3333, 0.0, 0.2453], ["C", 0.1667, 0.1667, 0.2453], ["C", 0.3333, 0.5, 0.2453], ["C", 0.5, 0.8333, 0.2453], ["C", 0.5, 0.3333, 0.2453], ["C", 0.6667, 0.6667, 0.2453], ["C", 0.8333, 0.0, 0.2453], ["C", 0.6667, 0.1667, 0.2453], ["C", 0.8333, 0.5, 0.2453], ["C", 0.0, 0.8333, 0.2453], ["C", 0.0, 0.3333, 0.2453], ["H", 0.1667, 0.6667, 0.2698], ["H", 0.3333, 0.0, 0.2698], ["H", 0.1667, 0.1667, 0.2698], ["H", 0.3333, 0.5, 0.2698], ["H", 0.5, 0.8333, 0.2698], ["H", 0.5, 0.3333, 0.2698], ["H", 0.6667, 0.6667, 0.2698], ["H", 0.8333, 0.0, 0.2698], ["H", 0.6667, 0.1667, 0.2698], ["H", 0.8333, 0.5, 0.2698], ["H", 0.0, 0.8333, 0.2698], ["H", 0.0, 0.3333, 0.2698], ["Be", 0.5573, 0.4066, 0.9447], ["O", 0.1768, 0.2003, 0.7119], ["O", 0.8048, 0.1529, 0.9647], ["O", 0.6769, 0.8463, 0.9646], ["Be", 0.2262, 0.7516, 0.7485], ["Be", 0.0762, 0.4151, 0.9402], ["Be", 0.5869, 0.1453, 0.8897], ["O", 0.5851, 0.2151, 0.7536], ["O", 0.978, 0.9849, 0.8651], ["Be", 0.6163, 0.3738, 0.7364], ["O", 0.6587, 0.381, 0.6642], ["O", 0.1678, 0.5775, 0.7612], ["O", 0.8625, 0.3978, 0.7673], ["O", 0.4, 0.8928, 0.7578], ["O", 0.3401, 0.0387, 0.9161], ["Ti", 0.2035, 0.1732, 0.853], ["O", 0.4863, 0.6805, 0.762], ["Be", 0.9913, 0.7004, 0.8888], ["Be", 0.6511, 0.5584, 0.7941], ["Be", 0.8282, 0.9265, 0.9466], ["O", 0.8796, 0.4363, 0.8396], ["O", 0.8041, 0.6112, 0.8052], ["O", 0.8054, 0.7934, 0.7647], ["O", 0.462, 0.7808, 0.9073], ["O", 0.2615, 0.6656, 0.8661], ["O", 0.2339, 0.4976, 0.9153], ["O", 0.5242, 0.0876, 0.8567], ["O", 0.9554, 0.3037, 0.9152], ["Ti", 0.4404, 0.5001, 0.7462], ["Be", 0.205, 0.9555, 0.8963], ["O", 0.7681, 0.9372, 0.9152], ["O", 0.1741, 0.3555, 0.665], ["O", 0.6816, 0.8737, 0.6649], ["O", 0.0793, 0.1711, 0.8218], ["Be", 0.0239, 0.8047, 0.9449], ["O", 0.5918, 0.4807, 0.7627], ["O", 0.0539, 0.3904, 0.8002], ["O", 0.0492, 0.0538, 0.7638], ["O", 0.9799, 0.4595, 0.9609], ["Ti", 0.9353, 0.2216, 0.8209], ["Be", 0.3801, 0.4407, 0.8115], ["O", 0.8531, 0.035, 0.7977], ["O", 0.3637, 0.2032, 0.6678], ["O", 0.0059, 0.8583, 0.7127], ["O", 0.1979, 0.6836, 0.7115], ["Be", 0.0121, 0.0338, 0.7992], ["O", 0.8823, 0.0452, 0.7119], ["O", 0.9803, 0.5567, 0.8973], ["O", 0.6292, 0.0818, 0.9177], ["O", 0.4679, 0.3404, 0.9151], ["Be", 0.013, 0.5046, 0.7825], ["O", 0.3136, 0.5226, 0.7135], ["Ti", 0.0388, 0.2336, 0.6992], ["O", 0.4642, 0.968, 0.964], ["Be", 0.5053, 0.3649, 0.6785], ["O", 0.9757, 0.9822, 0.9619], ["O", 0.7785, 0.4482, 0.7161], ["O", 0.8765, 0.6924, 0.9611], ["O", 0.4465, 0.5504, 0.8772], ["Be", 0.3501, 0.6914, 0.7002], ["O", 0.3348, 0.6465, 0.6642], ["Ti", 0.8002, 0.9568, 0.8737], ["Be", 0.1615, 0.5223, 0.7267], ["O", 0.6748, 0.9709, 0.7559], ["Be", 0.9835, 0.8611, 0.8461], ["Be", 0.6814, 0.9944, 0.792], ["Be", 0.3287, 0.2014, 0.7066], ["Be", 0.5594, 0.6363, 0.8518], ["O", 0.0158, 0.8867, 0.8103], ["O", 0.352, 0.3099, 0.833], ["O", 0.9913, 0.5275, 0.6666], ["Be", 0.3282, 0.9859, 0.9505], ["Ti", 0.8997, 0.3932, 0.8784], ["O", 0.1733, 0.8582, 0.9636], ["Be", 0.4137, 0.893, 0.7944], ["Be", 0.8405, 0.993, 0.6772], ["O", 0.3645, 0.6628, 0.9635], ["O", 0.4778, 0.358, 0.7146], ["O", 0.3104, 0.5788, 0.8123], ["Ti", 0.5678, 0.896, 0.9345], ["O", 0.6854, 0.7919, 0.8567], ["O", 0.7954, 0.1255, 0.8554], ["O", 0.2406, 0.0201, 0.8619], ["Be", 0.5192, 0.8395, 0.7453], ["Be", 0.3144, 0.5141, 0.9477], ["O", 0.7146, 0.3074, 0.8966], ["O", 0.497, 0.8153, 0.7104], ["Be", 0.8021, 0.5024, 0.6825], ["Be", 0.1417, 0.3637, 0.8923], ["Be", 0.3731, 0.1872, 0.9282], ["O", 0.8784, 0.1576, 0.6644], ["O", 0.6589, 0.3406, 0.9602], ["Be", 0.6579, 0.1175, 0.8378], ["O", 0.2248, 0.2748, 0.8886], ["O", 0.7133, 0.1613, 0.8039], ["Be", 0.7161, 0.2608, 0.7756], ["O", 0.1354, 0.8219, 0.7634], ["O", 0.9668, 0.9627, 0.663], ["Be", 0.3635, 0.0058, 0.844], ["O", 0.0623, 0.8338, 0.91], ["Ti", 0.7815, 0.2644, 0.9355], ["O", 0.3083, 0.4053, 0.776], ["O", 0.5407, 0.5846, 0.8156], ["Be", 0.8799, 0.7612, 0.7912], ["O", 0.0695, 0.3748, 0.8605], ["O", 0.1322, 0.8164, 0.6653], ["O", 0.0689, 0.6457, 0.8099], ["Be", 0.2149, 0.4851, 0.7835], ["Be", 0.327, 0.4919, 0.6776], ["Be", 0.9075, 0.5959, 0.8291], ["O", 0.3083, 0.9185, 0.8139], ["Be", 0.1109, 0.6757, 0.6822], ["Be", 0.9828, 0.8284, 0.6782], ["O", 0.4929, 0.4884, 0.9625], ["Be", 0.3536, 0.6293, 0.8908], ["Ti", 0.8441, 0.9655, 0.7522], ["O", 0.0117, 0.3733, 0.7197], ["Ti", 0.1564, 0.5604, 0.8367], ["Be", 0.3971, 0.4014, 0.8922], ["Be", 0.4481, 0.0664, 0.7456], ["O", 0.346, 0.1513, 0.9633], ["Ti", 0.1302, 0.9658, 0.7398], ["Be", 0.483, 0.6982, 0.7994], ["O", 0.9483, 0.7125, 0.8564], ["O", 0.3234, 0.0714, 0.7274], ["O", 0.4702, 0.4875, 0.6644], ["O", 0.5078, 0.9895, 0.6661], ["Be", 0.5631, 0.9005, 0.6819], ["O", 0.8451, 0.6673, 0.6665], ["O", 0.176, 0.3709, 0.963], ["Be", 0.1444, 0.8231, 0.8006], ["O", 0.5355, 0.8667, 0.8069], ["Be", 0.8786, 0.4042, 0.7319]]}, "structure_after_r2scan": {"lattice_angstrom": [[9.228, 5.328, 0.0], [-9.228, 5.328, 0.0], [0.0, 0.0, 43.636]], "sites_fractional": [["Si", 0.9984, 0.5046, 0.6288], ["Si", 0.1644, 0.8332, 0.6279], ["Si", 0.9967, 0.9949, 0.6261], ["Si", 0.166, 0.3358, 0.6271], ["Si", 0.335, 0.6658, 0.6269], ["Si", 0.3373, 0.1714, 0.6304], ["Si", 0.4964, 0.5002, 0.6269], ["Si", 0.669, 0.8396, 0.6273], ["Si", 0.5017, 0.0003, 0.6298], ["Si", 0.6657, 0.34, 0.6276], ["Si", 0.8334, 0.6661, 0.6284], ["Si", 0.8421, 0.1684, 0.6282], ["C", 0.1682, 0.6682, 0.6141], ["C", 0.3339, 0.0022, 0.6157], ["C", 0.1665, 0.1665, 0.6152], ["C", 0.3322, 0.4999, 0.6121], ["C", 0.5003, 0.8341, 0.6134], ["C", 0.4984, 0.3343, 0.6128], ["C", 0.6668, 0.6688, 0.615], ["C", 0.8344, 0.0013, 0.6118], ["C", 0.6702, 0.1703, 0.6161], ["C", 0.8335, 0.5017, 0.613], ["C", 0.9993, 0.8313, 0.6125], ["C", 0.001, 0.3385, 0.614], ["Si", 0.1668, 0.6668, 0.5705], ["Si", 0.3334, 0.0006, 0.5713], ["Si", 0.1671, 0.1666, 0.5709], ["Si", 0.333, 0.4998, 0.5697], ["Si", 0.5, 0.8334, 0.5704], ["Si", 0.4993, 0.333, 0.5702], ["Si", 0.6669, 0.6671, 0.5707], ["Si", 0.8332, 0.0001, 0.5696], ["Si", 0.6675, 0.1673, 0.5714], ["Si", 0.8335, 0.5003, 0.5702], ["Si", 0.9996, 0.8324, 0.5699], ["Si", 0.9998, 0.3345, 0.5705], ["C", 0.1667, 0.5, 0.556], ["C", 0.3333, 0.8333, 0.556], ["C", 0.1667, 1.0, 0.556], ["C", 0.3333, 0.3333, 0.556], ["C", 0.5, 0.6667, 0.556], ["C", 0.5, 0.1667, 0.556], ["C", 0.6667, 0.5, 0.556], ["C", 0.8333, 0.8333, 0.556], ["C", 0.6667, 1.0, 0.556], ["C", 0.8333, 0.3333, 0.556], ["C", 0.0, 0.6667, 0.556], ["C", 0.0, 0.1667, 0.556], ["Si", 0.1667, 0.5, 0.5126], ["Si", 0.3333, 0.8333, 0.5126], ["Si", 0.1667, 1.0, 0.5126], ["Si", 0.3333, 0.3333, 0.5126], ["Si", 0.5, 0.6667, 0.5126], ["Si", 0.5, 0.1667, 0.5126], ["Si", 0.6667, 0.5, 0.5126], ["Si", 0.8333, 0.8333, 0.5126], ["Si", 0.6667, 1.0, 0.5126], ["Si", 0.8333, 0.3333, 0.5126], ["Si", 0.0, 0.6667, 0.5126], ["Si", 0.0, 0.1667, 0.5126], ["C", 0.1667, 0.6667, 0.4982], ["C", 0.3333, 0.0, 0.4982], ["C", 0.1667, 0.1667, 0.4982], ["C", 0.3333, 0.5, 0.4982], ["C", 0.5, 0.8333, 0.4982], ["C", 0.5, 0.3333, 0.4982], ["C", 0.6667, 0.6667, 0.4982], ["C", 0.8333, 0.0, 0.4982], ["C", 0.6667, 0.1667, 0.4982], ["C", 0.8333, 0.5, 0.4982], ["C", 0.0, 0.8333, 0.4982], ["C", 0.0, 0.3333, 0.4982], ["Si", 0.1667, 0.6667, 0.4549], ["Si", 0.3333, 0.0, 0.4549], ["Si", 0.1667, 0.1667, 0.4549], ["Si", 0.3333, 0.5, 0.4549], ["Si", 0.5, 0.8333, 0.4549], ["Si", 0.5, 0.3333, 0.4549], ["Si", 0.6667, 0.6667, 0.4549], ["Si", 0.8333, 0.0, 0.4549], ["Si", 0.6667, 0.1667, 0.4549], ["Si", 0.8333, 0.5, 0.4549], ["Si", 0.0, 0.8333, 0.4549], ["Si", 0.0, 0.3333, 0.4549], ["C", 1.0, 0.5, 0.4406], ["C", 0.1667, 0.8333, 0.4406], ["C", 0.0, 0.0, 0.4406], ["C", 0.1667, 0.3333, 0.4406], ["C", 0.3333, 0.6667, 0.4406], ["C", 0.3333, 0.1667, 0.4406], ["C", 0.5, 0.5, 0.4406], ["C", 0.6667, 0.8333, 0.4406], ["C", 0.5, 1.0, 0.4406], ["C", 0.6667, 0.3333, 0.4406], ["C", 0.8333, 0.6667, 0.4406], ["C", 0.8333, 0.1667, 0.4406], ["Si", 1.0, 0.5, 0.3972], ["Si", 0.1667, 0.8333, 0.3972], ["Si", 0.0, 0.0, 0.3972], ["Si", 0.1667, 0.3333, 0.3972], ["Si", 0.3333, 0.6667, 0.3972], ["Si", 0.3333, 0.1667, 0.3972], ["Si", 0.5, 0.5, 0.3972], ["Si", 0.6667, 0.8333, 0.3972], ["Si", 0.5, 1.0, 0.3972], ["Si", 0.6667, 0.3333, 0.3972], ["Si", 0.8333, 0.6667, 0.3972], ["Si", 0.8333, 0.1667, 0.3972], ["C", 0.1667, 0.6667, 0.3828], ["C", 0.3333, 0.0, 0.3828], ["C", 0.1667, 0.1667, 0.3828], ["C", 0.3333, 0.5, 0.3828], ["C", 0.5, 0.8333, 0.3828], ["C", 0.5, 0.3333, 0.3828], ["C", 0.6667, 0.6667, 0.3828], ["C", 0.8333, 0.0, 0.3828], ["C", 0.6667, 0.1667, 0.3828], ["C", 0.8333, 0.5, 0.3828], ["C", 0.0, 0.8333, 0.3828], ["C", 0.0, 0.3333, 0.3828], ["H", 0.1667, 0.6667, 0.3582], ["H", 0.3333, 0.0, 0.3582], ["H", 0.1667, 0.1667, 0.3582], ["H", 0.3333, 0.5, 0.3582], ["H", 0.5, 0.8333, 0.3582], ["H", 0.5, 0.3333, 0.3582], ["H", 0.6667, 0.6667, 0.3582], ["H", 0.8333, 0.0, 0.3582], ["H", 0.6667, 0.1667, 0.3582], ["H", 0.8333, 0.5, 0.3582], ["H", 0.0, 0.8333, 0.3582], ["H", 0.0, 0.3333, 0.3582], ["Si", 0.9951, 0.491, 0.998], ["Si", 0.1653, 0.8333, 0.0011], ["Si", 0.9967, 0.9976, 0.9993], ["Si", 0.1663, 0.3358, 0.0005], ["Si", 0.3378, 0.6652, 0.9999], ["Si", 0.3336, 0.1644, 0.0004], ["Si", 0.4977, 0.4987, 0.0001], ["Si", 0.6669, 0.8325, 0.002], ["Si", 0.4937, 0.9933, 0.0013], ["Si", 0.6642, 0.3342, 0.9991], ["Si", 0.8418, 0.6701, 0.9976], ["Si", 0.8282, 0.1621, 0.0017], ["C", 0.1651, 0.6626, 0.0122], ["C", 0.3316, 0.9983, 0.0157], ["C", 0.166, 0.1663, 0.0127], ["C", 0.3335, 0.4986, 0.0155], ["C", 0.5004, 0.8319, 0.0154], ["C", 0.4992, 0.3327, 0.0142], ["C", 0.6691, 0.6648, 0.013], ["C", 0.8329, 0.9991, 0.0155], ["C", 0.6615, 0.1655, 0.0139], ["C", 0.8331, 0.4988, 0.0128], ["C", 0.0006, 0.8343, 0.015], ["C", 0.9971, 0.3292, 0.0147], ["Si", 0.1658, 0.6652, 0.0568], ["Si", 0.3329, 0.9997, 0.0582], ["Si", 0.1663, 0.1664, 0.0571], ["Si", 0.3335, 0.4998, 0.058], ["Si", 0.4999, 0.8329, 0.0582], ["Si", 0.5, 0.3332, 0.0576], ["Si", 0.6675, 0.666, 0.0571], ["Si", 0.8337, 1.0, 0.0581], ["Si", 0.6653, 0.1667, 0.0576], ["Si", 0.8335, 0.5, 0.0568], ["Si", 0.9998, 0.8334, 0.0577], ["Si", 0.9995, 0.3327, 0.0577], ["C", 0.1667, 0.5, 0.072], ["C", 0.3333, 0.8333, 0.072], ["C", 0.1667, 1.0, 0.072], ["C", 0.3333, 0.3333, 0.072], ["C", 0.5, 0.6667, 0.072], ["C", 0.5, 0.1667, 0.072], ["C", 0.6667, 0.5, 0.072], ["C", 0.8333, 0.8333, 0.072], ["C", 0.6667, 1.0, 0.072], ["C", 0.8333, 0.3333, 0.072], ["C", 0.0, 0.6667, 0.072], ["C", 0.0, 0.1667, 0.072], ["Si", 0.1667, 0.5, 0.1154], ["Si", 0.3333, 0.8333, 0.1154], ["Si", 0.1667, 1.0, 0.1154], ["Si", 0.3333, 0.3333, 0.1154], ["Si", 0.5, 0.6667, 0.1154], ["Si", 0.5, 0.1667, 0.1154], ["Si", 0.6667, 0.5, 0.1154], ["Si", 0.8333, 0.8333, 0.1154], ["Si", 0.6667, 1.0, 0.1154], ["Si", 0.8333, 0.3333, 0.1154], ["Si", 0.0, 0.6667, 0.1154], ["Si", 0.0, 0.1667, 0.1154], ["C", 0.1667, 0.6667, 0.1299], ["C", 0.3333, 0.0, 0.1299], ["C", 0.1667, 0.1667, 0.1299], ["C", 0.3333, 0.5, 0.1299], ["C", 0.5, 0.8333, 0.1299], ["C", 0.5, 0.3333, 0.1299], ["C", 0.6667, 0.6667, 0.1299], ["C", 0.8333, 0.0, 0.1299], ["C", 0.6667, 0.1667, 0.1299], ["C", 0.8333, 0.5, 0.1299], ["C", 0.0, 0.8333, 0.1299], ["C", 0.0, 0.3333, 0.1299], ["Si", 0.1667, 0.6667, 0.1731], ["Si", 0.3333, 0.0, 0.1731], ["Si", 0.1667, 0.1667, 0.1731], ["Si", 0.3333, 0.5, 0.1731], ["Si", 0.5, 0.8333, 0.1731], ["Si", 0.5, 0.3333, 0.1731], ["Si", 0.6667, 0.6667, 0.1731], ["Si", 0.8333, 0.0, 0.1731], ["Si", 0.6667, 0.1667, 0.1731], ["Si", 0.8333, 0.5, 0.1731], ["Si", 0.0, 0.8333, 0.1731], ["Si", 0.0, 0.3333, 0.1731], ["C", 1.0, 0.5, 0.1874], ["C", 0.1667, 0.8333, 0.1874], ["C", 0.0, 0.0, 0.1874], ["C", 0.1667, 0.3333, 0.1874], ["C", 0.3333, 0.6667, 0.1874], ["C", 0.3333, 0.1667, 0.1874], ["C", 0.5, 0.5, 0.1874], ["C", 0.6667, 0.8333, 0.1874], ["C", 0.5, 1.0, 0.1874], ["C", 0.6667, 0.3333, 0.1874], ["C", 0.8333, 0.6667, 0.1874], ["C", 0.8333, 0.1667, 0.1874], ["Si", 1.0, 0.5, 0.2308], ["Si", 0.1667, 0.8333, 0.2308], ["Si", 0.0, 0.0, 0.2308], ["Si", 0.1667, 0.3333, 0.2308], ["Si", 0.3333, 0.6667, 0.2308], ["Si", 0.3333, 0.1667, 0.2308], ["Si", 0.5, 0.5, 0.2308], ["Si", 0.6667, 0.8333, 0.2308], ["Si", 0.5, 1.0, 0.2308], ["Si", 0.6667, 0.3333, 0.2308], ["Si", 0.8333, 0.6667, 0.2308], ["Si", 0.8333, 0.1667, 0.2308], ["C", 0.1667, 0.6667, 0.2453], ["C", 0.3333, 0.0, 0.2453], ["C", 0.1667, 0.1667, 0.2453], ["C", 0.3333, 0.5, 0.2453], ["C", 0.5, 0.8333, 0.2453], ["C", 0.5, 0.3333, 0.2453], ["C", 0.6667, 0.6667, 0.2453], ["C", 0.8333, 0.0, 0.2453], ["C", 0.6667, 0.1667, 0.2453], ["C", 0.8333, 0.5, 0.2453], ["C", 0.0, 0.8333, 0.2453], ["C", 0.0, 0.3333, 0.2453], ["H", 0.1667, 0.6667, 0.2698], ["H", 0.3333, 0.0, 0.2698], ["H", 0.1667, 0.1667, 0.2698], ["H", 0.3333, 0.5, 0.2698], ["H", 0.5, 0.8333, 0.2698], ["H", 0.5, 0.3333, 0.2698], ["H", 0.6667, 0.6667, 0.2698], ["H", 0.8333, 0.0, 0.2698], ["H", 0.6667, 0.1667, 0.2698], ["H", 0.8333, 0.5, 0.2698], ["H", 0.0, 0.8333, 0.2698], ["H", 0.0, 0.3333, 0.2698], ["Be", 0.5514, 0.4011, 0.9449], ["O", 0.1806, 0.1984, 0.7116], ["O", 0.8054, 0.1511, 0.9642], ["O", 0.6774, 0.8473, 0.9643], ["Be", 0.2285, 0.7454, 0.7482], ["Be", 0.0807, 0.4118, 0.9407], ["Be", 0.5926, 0.141, 0.8894], ["O", 0.5889, 0.2094, 0.7529], ["O", 0.9787, 0.9775, 0.8642], ["Be", 0.619, 0.3675, 0.7357], ["O", 0.6608, 0.3792, 0.6641], ["O", 0.1693, 0.5714, 0.7609], ["O", 0.8663, 0.3908, 0.7668], ["O", 0.4041, 0.8872, 0.7578], ["O", 0.337, 0.0328, 0.9162], ["Ti", 0.2045, 0.1625, 0.8526], ["O", 0.4912, 0.6748, 0.7615], ["Be", 0.9891, 0.6948, 0.8884], ["Be", 0.6546, 0.5571, 0.7934], ["Be", 0.8297, 0.9288, 0.9466], ["O", 0.8746, 0.4293, 0.8394], ["O", 0.8055, 0.6076, 0.8048], ["O", 0.8079, 0.7864, 0.7639], ["O", 0.4645, 0.7765, 0.9071], ["O", 0.262, 0.6634, 0.8671], ["O", 0.2392, 0.4908, 0.9154], ["O", 0.528, 0.0812, 0.8566], ["O", 0.9628, 0.3023, 0.9149], ["Ti", 0.4419, 0.4946, 0.7459], ["Be", 0.2036, 0.9471, 0.8963], ["O", 0.7724, 0.9345, 0.9146], ["O", 0.1759, 0.3533, 0.6649], ["O", 0.6835, 0.8725, 0.665], ["O", 0.0837, 0.1673, 0.8216], ["Be", 0.0233, 0.7957, 0.9447], ["O", 0.5911, 0.4729, 0.7628], ["O", 0.0596, 0.388, 0.8007], ["O", 0.0541, 0.0489, 0.7635], ["O", 0.9782, 0.4542, 0.9606], ["Ti", 0.9388, 0.217, 0.8205], ["Be", 0.3945, 0.4155, 0.8095], ["O", 0.8594, 0.0322, 0.7969], ["O", 0.366, 0.1998, 0.6676], ["O", 0.0079, 0.8536, 0.7127], ["O", 0.1996, 0.6793, 0.7114], ["Be", 0.0151, 0.0289, 0.7988], ["O", 0.8865, 0.0422, 0.7117], ["O", 0.9793, 0.5524, 0.8976], ["O", 0.6321, 0.0789, 0.9179], ["O", 0.4637, 0.335, 0.915], ["Be", 0.0155, 0.4981, 0.7824], ["O", 0.3156, 0.5183, 0.7135], ["Ti", 0.0427, 0.2312, 0.6985], ["O", 0.4622, 0.965, 0.9638], ["Be", 0.5075, 0.362, 0.6781], ["O", 0.9756, 0.9847, 0.9621], ["O", 0.7812, 0.4443, 0.716], ["O", 0.876, 0.6891, 0.961], ["O", 0.4435, 0.5424, 0.8763], ["Be", 0.3515, 0.6875, 0.6999], ["O", 0.3364, 0.6432, 0.6643], ["Ti", 0.8006, 0.9482, 0.8733], ["Be", 0.1635, 0.5174, 0.7264], ["O", 0.6797, 0.9657, 0.7555], ["Be", 0.9832, 0.8539, 0.8453], ["Be", 0.6879, 0.9905, 0.7913], ["Be", 0.331, 0.196, 0.7058], ["Be", 0.5572, 0.6271, 0.8513], ["O", 0.0176, 0.8818, 0.8097], ["O", 0.3586, 0.2897, 0.8318], ["O", 0.9906, 0.5246, 0.6665], ["Be", 0.3265, 0.9825, 0.9508], ["Ti", 0.9029, 0.391, 0.8778], ["O", 0.1718, 0.8549, 0.9634], ["Be", 0.4181, 0.886, 0.7944], ["Be", 0.8432, 0.9918, 0.6769], ["O", 0.3641, 0.6594, 0.9634], ["O", 0.4804, 0.3532, 0.7144], ["O", 0.3141, 0.5968, 0.811], ["Ti", 0.5669, 0.8941, 0.9346], ["O", 0.6838, 0.7829, 0.8563], ["O", 0.7991, 0.1184, 0.8548], ["O", 0.2399, 0.008, 0.8618], ["Be", 0.5237, 0.8355, 0.745], ["Be", 0.3213, 0.5087, 0.9487], ["O", 0.7183, 0.3026, 0.8967], ["O", 0.4984, 0.8105, 0.7102], ["Be", 0.8055, 0.4995, 0.6822], ["Be", 0.1371, 0.3568, 0.8927], ["Be", 0.3704, 0.1816, 0.9282], ["O", 0.8815, 0.1558, 0.6645], ["O", 0.658, 0.3407, 0.96], ["Be", 0.6606, 0.1088, 0.8372], ["O", 0.2217, 0.2676, 0.8871], ["O", 0.7177, 0.1562, 0.8034], ["Be", 0.7193, 0.2544, 0.7751], ["O", 0.1392, 0.8163, 0.7633], ["O", 0.9694, 0.9613, 0.6632], ["Be", 0.3662, 0.9977, 0.8442], ["O", 0.06, 0.8267, 0.9098], ["Ti", 0.7888, 0.269, 0.9357], ["O", 0.3121, 0.4028, 0.7772], ["O", 0.5377, 0.5723, 0.8154], ["Be", 0.8847, 0.7563, 0.7903], ["O", 0.0716, 0.3743, 0.8603], ["O", 0.1335, 0.8137, 0.6654], ["O", 0.0675, 0.6396, 0.8097], ["Be", 0.2218, 0.4867, 0.7842], ["Be", 0.3291, 0.4889, 0.6773], ["Be", 0.907, 0.5896, 0.8287], ["O", 0.3115, 0.9102, 0.814], ["Be", 0.1123, 0.6721, 0.6819], ["Be", 0.9846, 0.8259, 0.6779], ["O", 0.4843, 0.4835, 0.9622], ["Be", 0.3549, 0.6236, 0.8913], ["Ti", 0.8493, 0.96, 0.7515], ["O", 0.0146, 0.3709, 0.719], ["Ti", 0.1629, 0.5626, 0.8367], ["Be", 0.3918, 0.3952, 0.8923], ["Be", 0.4519, 0.0602, 0.7451], ["O", 0.3451, 0.1487, 0.9632], ["Ti", 0.1343, 0.9597, 0.7396], ["Be", 0.4839, 0.6937, 0.7992], ["O", 0.9475, 0.7058, 0.856], ["O", 0.327, 0.0665, 0.727], ["O", 0.4714, 0.4844, 0.6645], ["O", 0.5075, 0.9861, 0.6663], ["Be", 0.5644, 0.8979, 0.6818], ["O", 0.8467, 0.6659, 0.6665], ["O", 0.1759, 0.3679, 0.9633], ["Be", 0.148, 0.8161, 0.8004], ["O", 0.5439, 0.8641, 0.8065], ["Be", 0.8813, 0.3993, 0.7315]]}, "definitions": "The barrier for holes is the channel's valence edge less the insulator's, and that for electrons is the insulator's conduction edge less the channel's. By our own rule, the glass's valence edge passes over one filled level for every 20 anions, which in oxides usually puts it 0.2 to 0.7 eV under the highest, and with nitrogen can put it further. Its conduction edge passes over up to as many empty levels that are spread over fewer than ten atoms.", "run_times": ["r²SCAN and HSE06 on the channel's crystal (8 atoms): 8 s on 16 vCPUs (Intel Xeon).", "melt, quench and vibrations of the glass with PET-MAD, 6 runs (132 atoms): 2,782 to 10,249 s each on 4 vCPUs (AMD EPYC).", "r²SCAN relaxation of the glass in the DFT code, 6 runs (132 atoms): 163 to 365 s each on 16 vCPUs (AMD EPYC, Intel Xeon).", "levels of the glass in the DFT code, once with HSE06 and twice with dielectric-dependent PBE0, 6 runs (132 atoms): 193 to 381 s each on 16 vCPUs (AMD EPYC).", "melt and quench of the insulator on the channel with PET-MAD, 10 runs (301 atoms): 972 to 2,276 s each on 16 vCPUs (AMD EPYC).", "r²SCAN relaxation of the stack in the DFT code, 10 runs (397 atoms): 148 to 316 s each on 16 vCPUs (AMD EPYC, Intel Xeon)."]}